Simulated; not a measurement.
{"formula": "C4H8ClLiO2", "space_group": "P2_12_12_1", "property": "second-order optical susceptibility", "method": {"name": "r²SCAN perturbation theory to third order, for the electrons at low frequency with the ions held, on the structure from r²SCAN+rVV10", "program": "The DFT code, with our own scripts for the figures over directions", "known_error": "In our tests on 17 crystals with gaps over 1.5 eV in r²SCAN, a main entry was typically 15% from the one measured with infrared light and at worst 3 times it, in NaNO₂, and small entries were far rougher."}, "notes": ["The response has local fields but no excitons, and keeps r²SCAN's own gap, which is about 6.1 eV on its k-mesh, though a mesh can miss the band edges.", "d is half of χ⁽²⁾, in Voigt's notation with x, y and z along a, b and c. Symmetry, and Kleinman's at low frequency, gives the entries that aren't listed, and all change sign in the inverted crystal.", "A powder's d is Kurtz and Perry's root mean square over orientations, which ignores phase matching. The largest d is a size, without its sign.", "Miller's ratio is the powder's d over the cube of the mean linear susceptibility.", "The groups that contain hydrogen are held in one orientation here. In a real crystal such groups often turn or are disordered, which can average their share of the effect away.", "The remaining notes are on the crystal's structure and ground state.", "The gap in r²SCAN+rVV10 is typically 20 to 30% too narrow, by our tests."], "structure": {"cell": {"a": 7.114, "b": 7.437, "c": 11.359}, "sites": [["Li", "4a", 0.1393, 0.1226, 0.0366], ["H", "4a", -0.0037, 0.0333, 0.4706], ["H", "4a", 0.0391, 0.3333, 0.6042], ["H", "4a", 0.033, 0.8536, 0.6781], ["H", "4a", 0.0441, 0.2429, 0.4002], ["H", "4a", 0.0775, 0.5253, 0.2468], ["H", "4a", 0.0791, 0.0583, 0.7555], ["H", "4a", 0.0978, 0.8663, 0.2964], ["H", "4a", 0.1465, 0.6819, 0.8555], ["C", "4a", 0.0647, 0.0097, 0.2878], ["C", "4a", 0.0844, 0.1008, 0.4059], ["C", "4a", 0.1043, 0.8233, 0.8623], ["C", "4a", 0.1209, 0.9172, 0.7451], ["O", "4a", 0.1894, 0.0897, 0.2033], ["O", "4a", 0.2245, 0.9092, 0.9466], ["Cl", "4a", 0.1827, 0.6298, 0.4813]], "relaxed_in": "r²SCAN+rVV10", "starting_structure": "a measured one from the Crystallography Open Database"}, "values": {"powder_d_pm_per_V": 0.02, "largest_d_with_pump_and_harmonic_polarised_alike_pm_per_V": 0.03, "light_polarised_for_that_d": "at θ = 55° from z and φ = 45° from x", "d_pm_per_V": {"d14": 0.03}, "refractive_indices_for_light_polarised": {"along a": 1.563, "along b": 1.536, "along c": 1.536}, "miller_ratio_pm_per_V": 0.009}, "ground_state": {"method": "r²SCAN+rVV10", "program": "dft", "energy_above_hull_meV_per_atom": 194, "magnetic_order": "none"}, "run_times": {"this_property": ["r²SCAN DFPT Raman tensors and χ⁽²⁾ with their ground state (64 atoms, 18 k-points, further k-points of its own for the field's response): 2.1 min on 16 vCPUs (Intel Xeon)."]}}